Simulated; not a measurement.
{"formula": "TaNb6Ru5", "space_group": "Cmmm", "property": "orbital make-up of the electronic states", "method": {"name": "r²SCAN, with Löwdin's projections of the states", "program": "our DFT code", "known_error": "In our tests on 61 crystals, our DFT code and VASP agreed within 0.05 eV on a centre and 1 point on a share nine times in ten, but another choice of orbitals often changes a share by 10 to 60% of itself, and typically moves a centre by 0.1 eV, or by 0.3 for an early metal's d and 0.7 for a metal's p."}, "notes": ["Our DFT code projects the states on free atoms' orbitals, made orthogonal by Löwdin's method, and our own script averages over energy, so counts and shares are approximate.", "A shell's centre is the mean energy of the middle 80% of its filled states, over all its element's atoms, and its marks are the means around their 10% and 90% points. Its count includes its share of the bonds, so a formally empty shell has one too.", "Energies are from the Fermi level, and states are counted down to −12 eV, or −17 for Ta 5d and Nb 4d. A shell may have gaps between its marks, so its centre is a mean and needn't be a level. Weight in a distant band can pull a mark far out, and the centre too.", "Densities of states are of both spins, and are converged to about 5%, except beside narrow peaks and in dips. Those at the Fermi level are averaged over about 0.1 eV, so beside a steep edge they take in its tail.", "The rest of the states lies in shells that aren't named, such as most elements' outer s, or in no orbital, as between the atoms. Most metals' empty p shells aren't projected on, so their neighbours' counts and shares take in part of that weight.", "These states are calculated without spin–orbit coupling, which would split Ta 5d."], "caution": "The crystal's structure or ground state is in some doubt; see the notes after the results.", "structure": {"cell": {"a": 4.477, "b": 13.502, "c": 6.381}, "sites": [["Ta", "2a", 0, 0, 0], ["Nb", "4l", 0, 0.5, 0.2519], ["Nb", "8n", 0, 0.1654, 0.2497], ["Ru", "2d", 0, 0, 0.5], ["Ru", "4i", 0, 0.3292, 0], ["Ru", "4j", 0, 0.3316, 0.5]], "relaxed_in": "r²SCAN", "starting_structure": "a calculated one from the Alexandria database"}, "values": {"filled_shells": {"Ta 5d": {"electrons_per_atom": 4.2, "centre_eV": -2.39, "lower_mark_eV": -4.7, "upper_mark_eV": -0.9}, "Nb 4d": {"electrons_per_atom": 4.1, "centre_eV": -3.23, "lower_mark_eV": -5.1, "upper_mark_eV": -0.9}, "Ru 4d": {"electrons_per_atom": 7.2, "centre_eV": -3.45, "lower_mark_eV": -5.0, "upper_mark_eV": -1.6}}, "states_at_the_fermi_level_per_eV_per_atom": 0.92, "mean_states_per_eV_per_atom_in_ranges_from_the_fermi_level": {"−1.5 to 0 eV": 0.55, "−0.3 to 0 eV": 0.59, "0 to 0.3 eV": 1.35, "0 to 1.5 eV": 1.45}, "shares_at_the_fermi_level_percent": {"Nb 4d": 54, "Ru 4d": 38, "Ta 5d": 2, "the rest": 6}, "states_at_the_fermi_level_per_eV_per_atom_of_its_element": {"Ta 5d": 0.23, "Nb 4d": 0.99, "Ru 4d": 0.85}}, "ground_state": {"method": "r²SCAN", "program": "our DFT code", "energy_above_hull_meV_per_atom": 74, "magnetic_order": "ferromagnetic", "kind_of_order_is_decided_in_this_method": false}, "notes_on_the_results": {"notes": ["Within 1.5 eV of the Fermi level the density of states, per eV and atom and averaged over about 0.1 eV, is highest (1.63) at +0.70 eV. Within 1.5 eV of the Fermi level it is lowest (0.32) at −0.55 eV.", "The remaining notes are on the crystal's structure and ground state.", "The crystal's relaxation began in space group P2/m with 12 atoms in the primitive cell, and ended within 0.03 Å of the higher symmetry of space group Cmmm.", "The magnetic order is undecided, since the lowest states are too close to rank with confidence. DFT often gives a metal weak moments that the real one lacks, so this one's may not be real.", "The moments vanish in a run with spin–orbit coupling, so the magnetic order that is given may exist only without it."]}, "run_times": {"this_property": ["Our DFT code, r²SCAN single point with density of states (12 atoms, 486 k-points, 2,816-point k-mesh for the density of states, spin-polarised): 2.3 min on 16 vCPUs (Intel Xeon)."]}}